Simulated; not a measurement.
{"formula": "Cd3Te2Se", "space_group": "Cc", "property": "phonon spectrum", "method": {"name": "harmonic phonons by finite displacements in r²SCAN+rVV10", "program": "The DFT code for the forces and phonopy 4.13 for the dynamical matrices, with our own scripts for the force constants, their interpolation and the sums", "known_error": "In our tests of r²SCAN on insulators without moments, the highest optical frequency at Γ, without any longitudinal shift, was typically 1.3% from the measured one (91 crystals) and the entropy at 298 K 1.2% (62), with nine in ten within about 6 and 4%, but one soft polar mode was 30% too low. Those tests had phonopy's usual interpolation, and not this one, which hasn't been tested against measurement. It's least sure for the softest sound waves, which it can make too stiff or too soft, and so for the displacements, above all in layers, chains or molecules."}, "notes": ["The force constants are from frozen waves at 6 distinct wavevectors, on a superlattice that is at least 15 Å across.", "The LO–TO splitting is from Born charges and ε∞ found by perturbation theory with r²SCAN.", "The optical frequencies at Γ are without the shift of the longitudinal modes.", "The sums over the modes are given whether or not the crystal survives to each temperature, and leave out anharmonicity and thermal expansion.", "An instability between the calculated wavevectors could be missed, as could a weak one to a uniform strain.", "The Debye temperature is that of a Debye spectrum with the same mean frequency, and can lie far from the usual one, which rests on the sound waves.", "Wavevectors q are in the reciprocal axes of the conventional cell. After ≡ comes the shortest equivalent one.", "The values leave out spin–orbit coupling.", "The remaining notes are on the crystal's structure and ground state.", "Without spin–orbit coupling, a narrow gap in r²SCAN+rVV10 of a compound of Sb, Te, Hg or Tl can be too wide as well as too narrow.", "With spin–orbit coupling a gap in r²SCAN+rVV10 is usually too narrow, so it needn't be nearer the real one than the gap without."], "structure": {"cell": {"a": 7.808, "b": 13.531, "c": 7.801, "beta": 109.37}, "sites": [["Cd", "4a", 0, 0.0756, 0], ["Cd", "4a", 0.0038, 0.2404, 0.5182], ["Cd", "4a", 0.0236, 0.4164, 0.0196], ["Te", "4a", 0.3831, 0.0846, 0.1373], ["Te", "4a", 0.3844, 0.2533, 0.6368], ["Se", "4a", 0.3839, 0.42, 0.138]], "relaxed_in": "r²SCAN+rVV10", "starting_structure": "a calculated one from the Alexandria database"}, "values": {"has_imaginary_modes": false, "highest_frequency_cm-1": 191, "optical_frequencies_at_gamma_cm-1": [28, 28, 35, 37, 41, 41, 52, 52, 53, 54, 111, 112, 112, 117, 117, 135, 138, 140, 140, 142, 144, 145, 148, 148, 151, 152, 153, 170, 171, 177, 177, 181, 181], "highest_longitudinal_frequency_at_gamma_cm-1": 191, "frequencies_at_zone_boundary_cm-1": {"q = (0, 0, 1/2)": [24, 24, 24, 24, 37, 37, 40, 40, 52, 52, 54, 54, 76, 76, 112, 112, 117, 117, 136, 136, 140, 140, 146, 146, 147, 147, 149, 149, 157, 157, 176, 176, 178, 178, 183, 183], "q = (1, 0, 0) ≡ (0, 1, 0)": [25, 26, 28, 29, 34, 34, 39, 40, 40, 42, 52, 52, 73, 76, 112, 113, 114, 133, 138, 139, 141, 143, 144, 145, 146, 149, 150, 153, 154, 157, 171, 174, 176, 176, 184, 186], "q = (1/2, 1/2, 0)": [28, 30, 34, 34, 37, 39, 40, 41, 48, 49, 50, 52, 76, 80, 108, 109, 110, 111, 140, 142, 143, 144, 145, 146, 147, 149, 150, 152, 156, 161, 171, 173, 178, 180, 181, 186], "q = (1/2, 1/2, 1/2)": [28, 28, 32, 32, 34, 35, 39, 39, 39, 40, 46, 48, 84, 86, 102, 103, 113, 133, 139, 142, 144, 145, 146, 146, 148, 148, 151, 151, 152, 157, 172, 175, 176, 177, 181, 185], "q = (1, 0, 1/2) ≡ (0, 1, 1/2)": [34, 34, 34, 34, 38, 38, 42, 42, 44, 44, 49, 49, 92, 92, 95, 95, 110, 110, 143, 143, 145, 145, 146, 146, 148, 148, 153, 153, 156, 156, 175, 175, 178, 178, 182, 182]}, "dispersion_cm-1": {"(ζ, 0, 0)": {"ζ = 0": [0, 0, 0, 28, 28, 35, 37, 41, 41, 52, 52, 53, 54, 111, 112, 112, 117, 117, 136, 138, 140, 140, 143, 144, 148, 148, 151, 151, 153, 159, 171, 171, 177, 181, 181, 191], "ζ = 1/2*": [23, 26, 35, 35, 37, 39, 39, 42, 43, 49, 53, 53, 75, 93, 94, 108, 114, 116, 138, 141, 143, 144, 145, 145, 148, 149, 150, 154, 155, 159, 172, 173, 179, 180, 182, 185], "ζ = 1": [25, 26, 28, 29, 34, 34, 39, 40, 40, 42, 52, 52, 73, 76, 112, 113, 114, 133, 138, 139, 141, 143, 144, 145, 146, 149, 150, 153, 154, 157, 171, 174, 176, 176, 184, 186]}, "(0, ζ, 0)": {"ζ = 0": [0, 0, 0, 28, 28, 35, 37, 41, 41, 52, 52, 53, 54, 111, 112, 112, 117, 117, 135, 138, 140, 141, 142, 145, 147, 148, 151, 152, 153, 160, 170, 174, 177, 178, 181, 191], "ζ = 1/2*": [15, 25, 32, 33, 34, 36, 39, 41, 42, 43, 46, 49, 52, 99, 109, 111, 122, 129, 132, 138, 142, 143, 144, 145, 146, 149, 150, 153, 154, 158, 171, 174, 176, 177, 181, 189], "ζ = 1": [25, 26, 28, 29, 34, 34, 39, 40, 40, 42, 52, 52, 73, 76, 112, 113, 114, 133, 138, 139, 141, 143, 144, 145, 146, 149, 150, 153, 154, 157, 171, 174, 176, 176, 184, 186]}, "(0, 0, ζ)": {"ζ = 0": [0, 0, 0, 28, 28, 35, 37, 41, 41, 52, 52, 53, 54, 111, 112, 112, 117, 117, 135, 138, 140, 140, 144, 144, 148, 148, 151, 152, 153, 156, 171, 177, 177, 179, 181, 189], "ζ = 1/4*": [14, 15, 28, 28, 37, 37, 38, 40, 43, 51, 52, 53, 54, 101, 112, 112, 117, 118, 135, 137, 140, 140, 145, 145, 147, 148, 150, 152, 154, 157, 173, 177, 178, 178, 180, 187], "ζ = 1/2": [24, 24, 24, 24, 37, 37, 40, 40, 52, 52, 54, 54, 76, 76, 112, 112, 117, 117, 136, 136, 140, 140, 146, 146, 147, 147, 149, 149, 157, 157, 176, 176, 178, 178, 183, 183]}}, "density_of_states": {"bin_width_cm-1": 10, "percent_of_modes": [0, 1, 4, 16, 10, 3, 1, 1, 1, 2, 5, 4, 2, 3, 20, 10, 0, 11, 6, 0]}, "mean_frequency_cm-1": 108, "mean_frequency_by_element_cm-1": {"Cd": 96, "Te": 109, "Se": 145}, "debye_temperature_of_the_mean_frequency_K": 208, "widest_gap_cm-1": 9, "branch_groups": [{"branches": 30, "range_cm-1": [0, 161], "kinetic_energy_percent": {"Cd": 54, "Te": 39}}, {"branches": 6, "range_cm-1": [170, 191], "kinetic_energy_percent": {"Se": 69, "Cd": 28}}], "zero_point_energy_meV_per_atom": 20.2, "vibrational_free_energy_meV_per_atom": {"50 K": 18, "100 K": 10, "200 K": -21, "298 K": -63, "600 K": -238, "1000 K": -529}, "vibrational_entropy_J_per_K_mol_atoms": {"50 K": 10.0, "100 K": 21.4, "200 K": 36.6, "298 K": 46.1, "600 K": 63.3, "1000 K": 76.0}, "isochoric_heat_capacity_J_per_K_mol_atoms": {"50 K": 12.5, "100 K": 19.8, "200 K": 23.4, "298 K": 24.2, "600 K": 24.8, "1000 K": 24.9}, "isochoric_specific_heat_at_298_K_J_per_g_K": 0.217, "mean_on_site_force_constant_N_per_m": {"Cd": 80, "Te": 108, "Se": 112}, "rms_displacement_along_one_axis_at_298_K_Å": {"Cd": 0.154, "Te": 0.134, "Se": 0.131}, "rms_displacement_along_one_axis_at_0_K_Å": {"Cd": 0.049, "Te": 0.043, "Se": 0.046}, "rms_displacement_by_axis_at_298_K_Å": {"Cd": {"a": 0.154, "b": 0.153, "c": 0.155}, "Te": {"a": 0.134, "b": 0.133, "c": 0.136}, "Se": {"a": 0.131, "b": 0.13, "c": 0.13}}}, "ground_state": {"method": "r²SCAN+rVV10", "program": "dft", "energy_above_hull_meV_per_atom": 7, "magnetic_order": "none"}, "notes_on_the_results": {"notes": ["For the interpolation, each force constant, apart from the dipoles' part, which is summed by Ewald's method, is shared among its pair's periodic images, with weights that fall as the seventh power of their distance, and the shares are then adjusted to meet Born and Huang's conditions of rotational invariance and zero stress. That leaves the modes at the superlattice's own wavevectors as they were calculated.", "The zone's boundary is listed only where a wave doubles the cell. The softest mode there has 54% of its kinetic energy on Cd and 36% on Te, and moves the atoms mostly along a.", "The dispersion's lines are in the reciprocal axes of the conventional cell, and run from Γ up to the wave that doubles the primitive cell. A point with * is interpolated, which is least sure for the lowest branches, and can make a real mode imaginary, or an imaginary one real. At ζ = 0 the longitudinal modes have their shift for that direction."]}, "run_times": {"this_property": ["r²SCAN+rVV10 single point (12 atoms, 4×4×4 k-mesh): 54 s on 4 vCPUs (AMD EPYC).", "r²SCAN+rVV10 single point, 162 runs: from 15 s (12 atoms, 4×4×4 k-mesh) to 55 s (24 atoms, 32 k-points) on 16 vCPUs (AMD EPYC), summing to 92 min.", "r²SCAN DFPT permittivity and Born charges with their ground state (12 atoms, 4×4×4 k-mesh, 6×6×6 k-mesh for the density and further k-points of its own for the field's response): 8.2 min on 16 vCPUs (Intel Xeon).", "phonopy, phonon spectrum and thermal properties from given force constants (12 atoms): 3 s on 4 vCPUs (AMD EPYC).", "phonopy, phonon spectrum and thermal properties from given force constants (12 atoms): 21 s on 1 vCPU (Intel Xeon).", "phonopy, phonon density of states from given force constants (12 atoms): 8 s on 1 vCPU (Intel Xeon).", "phonopy, phonon dispersion from given force constants (12 atoms): 1 s on 1 vCPU (Intel Xeon).", "Together these used 27 vCPU-hours."]}}